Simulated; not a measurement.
{"formula": "K3Tb2YO6", "space_group": "C2/m", "property": "relaxed structure and formation energy", "method": {"name": "r²SCAN", "program": "our DFT code", "known_error": "On compounds of trivalent lanthanides with 4f in the core in our tests, it missed measured volumes by 1.5% and five formation enthalpies by 0.1 eV per atom on average. Its competing phases and elements may have used any of our builds. Put on one zero, their energies agreed within 0.13 meV per atom in nine of ten, but about one magnetic run in fifty ended in another state."}, "notes": ["A learned potential took the relaxation's first steps, and DFT finished it. No distortion of lower symmetry was looked for, except any that an order of spins or orbitals brings, so the crystal may be unstable against one.", "The hull is built from a list of measured and predicted phases of these elements, in the same method. Most of those were relaxed by a learned potential and then loosely by DFT, which in a few left the potential's cell as it was.", "A label such as K1 counts that element's sites, in the structure's order.", "Our list of phases has no other structure of this formula, so none was compared.", "Tb is calculated as trivalent, with its 4f electrons held in the core, so their moment and levels are left out. Its PAW file is pslibrary's, regenerated with an added f projector that was set by agreement with VASP.", "Holding 4f in the core leaves false steps in formation energy from one lanthanide to the next. In our tests against measurement, and relative to La₂O₃, the sesquioxides in plain r²SCAN are bound too weakly by 0.4 eV for each Pr, 0.25 for Nd and 0.1 for Sm, and too strongly by up to 0.1 for Tb to Er and 0.2 for Tm. Gd's and Lu's, with 4f in the valence, are 0.15 and 0.2 too weak on that scale. The steps are smaller in alloys. The energy above the hull mostly cancels these steps. A frozen 4f shell overstates the lanthanides' contraction. In our r²SCAN tests against measured cells, insulators' volumes were typically 2% too large with Pr or Nd and 1 to 2% too small with Dy to Tm, against 0.5% too large with Y, La or Lu. Tb's filled 4f level can really lie above the anions' bands, and narrow the gap greatly. Tb₂O₃'s measured optical gap is 3.8 eV (quoted by Gillen et al., arXiv:1208.0503), while in our test HSE06 gave 5.1 with Tb's 4f shell frozen.", "The gap in r²SCAN is usually too narrow, unless a real 4f level lies inside it."], "values": {"formation_energy_eV_per_atom": -3.011, "energy_above_hull_meV_per_atom": 0, "band_gap_eV": 4.47, "gap_is_direct": false, "least_direct_gap_eV": 4.57, "density_g_per_cm3": 5.31, "volume_Å3_per_atom": 16.16, "magnetic_order_without_4f_moments": "none", "dimensions_of_bonding": 3, "is_polar": false, "nearest_neighbours_Å": {"Y–O": 2.31, "Tb–O": 2.32, "K–O": 2.79}, "neighbours": {"K1": "6 O (4 at 2.79 and 2 at 2.80 Å) [KO₆ octahedron, angles 77 to 103°]", "K2": "6 O (4 at 2.79 and 2 at 2.80 Å) [KO₆ octahedron, angles 77 to 103°]", "Tb": "6 O at 2.32 Å [TbO₆ octahedron, angles 83 to 97°]", "Y": "6 O at 2.31 Å [YO₆ octahedron, angles 83 to 97°]", "O1": "1 Y at 2.31 Å, 2 Tb at 2.32 Å and 3 K (2 at 2.79 and 1 at 2.80 Å)", "O2": "1 Y at 2.31 Å, 2 Tb at 2.32 Å and 3 K (2 at 2.79 and 1 at 2.80 Å)"}, "shortest_distances_of_other_pairs_Å": {"K–K": 3.47, "Tb–Tb": 3.47, "Tb–Y": 3.47, "K–Y": 3.69, "K–Tb": 3.69}, "lowest_mixture_of_other_formulas": [{"formula": "KTbO2", "space_group": "R-3m", "share_of_atoms": 0.667, "formation_energy_eV_per_atom": -3.01, "structure_is_by_analogy": true}, {"formula": "KYO2", "space_group": "R-3m", "share_of_atoms": 0.333, "formation_energy_eV_per_atom": -3.015, "structure_is_from": "the Materials Project"}], "energy_above_that_mixture_meV_per_atom": 0}, "structure": {"cell": {"a": 6.011, "b": 10.411, "c": 6.515, "beta": 107.91}, "sites": [["K", "2a", 0, 0, 0], ["K", "4g", 0, 0.3334, 0], ["Tb", "4h", 0, 0.1667, 0.5], ["Y", "2d", 0, 0.5, 0.5], ["O", "4i", 0.2304, 0, 0.6869], ["O", "8j", 0.2283, 0.334, 0.6869]], "relaxed_in": "r²SCAN", "before_relaxation": {"source": "a calculated one from the Alexandria database", "space_group": "C2/m", "cell": {"a": 6.064, "b": 10.504, "c": 6.585, "beta": 107.88}, "sites": [["K", "2a", 0, 0, 0], ["K", "4g", 0, 0.3335, 0], ["Tb", "4h", 0, 0.1667, 0.5], ["Y", "2d", 0, 0.5, 0.5], ["O", "4i", 0.2294, 0, 0.6861], ["O", "8j", 0.2284, 0.3337, 0.6861]]}}, "notes_on_the_results": {"notes": ["Through its 6 O, Tb shares edges with 3 Tb and 3 Y. Through its 6 O, Y shares edges with 6 Tb. That count leaves out K.", "The formation energy is relative to bcc K, hcp Tb (taken without spin, though weak 5d moments would lower that metal by about 20 meV per atom in r²SCAN with 4f frozen), hcp Y (ferromagnetic in r²SCAN, unlike the real metal; the moments lower that metal by about 40 meV per Y atom) and O₂ molecules.", "No moments survive from a start with parallel spins.", "The band gap is indirect, from Γ to the zone-boundary point k = (0, 1, 0). The least direct gap lies at the zone-boundary point k = (0.5, 0.5, −0.5). Here k is in the reciprocal axes of the conventional cell."]}, "run_times": {"relaxation_and_ground_state": ["The learned potential PET-OMat, first guess at the structure, which DFT may not use (12 atoms): 7 s on 4 vCPUs (AMD EPYC).", "Our DFT code, r²SCAN single point, 2 runs (12 atoms): 21 s (48 k-points, spin-polarised) and 38 s (192 k-points) on 4 vCPUs (Intel Xeon).", "Our DFT code, r²SCAN relaxation (12 atoms, 48 k-points, 5 steps): 19 s on 4 vCPUs (Intel Xeon).", "Our DFT code, r²SCAN single point with band energies (12 atoms, 48 k-points, bands at 118 k-points): 11 s on 16 vCPUs (Intel Xeon).", "Our DFT code, r²SCAN single point with band energies, 2 runs (12 atoms, 48 k-points): 14 s (bands at 27 k-points) and 18 s (bands at 56 k-points) on 4 vCPUs (Intel Xeon).", "Together these used 11 vCPU-minutes."]}}